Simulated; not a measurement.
{"formula": "Ir3Si5", "space_group": "P2_1/c", "property": "point defect", "of": {"defect": "Al on Si's site", "site": ["Si", "4e", 0.1387, 0.1133, 0.8912]}, "method": {"name": "HSE06 supercell at one k-point, with the atoms held where r²SCAN left them after a search in PBEsol, and corrected for its size", "program": "VASP 6.6.1, with our DFT code for the band gap and the permittivities, and pydefect 0.10.1 for the correction", "known_error": "Only two deep acceptors' levels were checked, which were 0.06 and 0.13 eV deeper than measured."}, "notes": ["This method can miss carriers that trap themselves on low-spin Co in its oxides, so it may miss one on Ir here, and a shallow level may in truth be deep.", "Only the nearest neighbours are listed, so longer bonds may be left out.", "A shallow level's depth isn't the hybrid's own, since the model takes its mass and permittivity from the study in r²SCAN.", "The remaining notes are on the crystal's structure and ground state.", "In an intermetallic compound, boride, carbide or silicide of a transition metal, the gap in r²SCAN can be too wide as well as too narrow."], "caution": "Some of these results are doubtful; see the notes after them.", "values": {"host_band_gap_eV": 1.5, "stable_charges": [0, -1], "transition_levels": [{"charges": "0/-1", "above_valence_band_eV": 0.01, "below_conduction_band_eV": 1.49, "kind": "shallow acceptor"}]}, "structure": {"cell": {"a": 6.427, "b": 14.223, "c": 11.563, "beta": 116.51}, "sites": [["Ir", "4e", 0.0491, 0.2475, 0.2557], ["Ir", "4e", 0.0801, 0.5432, 0.2725], ["Ir", "4e", 0.2332, 0.6642, 0.9941], ["Ir", "4e", 0.236, 0.6662, 0.6329], ["Ir", "4e", 0.4283, 0.0983, 0.1111], ["Ir", "4e", 0.4324, 0.0933, 0.6033], ["Si", "4e", 0.0482, 0.1495, 0.0912], ["Si", "4e", 0.0732, 0.1573, 0.4316], ["Si", "4e", 0.1339, 0.1094, 0.6716], ["Si", "4e", 0.1387, 0.1133, 0.8912], ["Si", "4e", 0.2569, 0.5105, 0.924], ["Si", "4e", 0.2587, 0.5123, 0.7052], ["Si", "4e", 0.328, 0.5566, 0.165], ["Si", "4e", 0.3507, 0.5627, 0.5086], ["Si", "4e", 0.3827, 0.7482, 0.8562], ["Si", "4e", 0.4473, 0.2197, 0.3066]], "relaxed_in": "r²SCAN", "starting_structure": "a calculated one from the Materials Project"}, "ground_state": {"method": "r²SCAN", "program": "our DFT code", "energy_above_hull_meV_per_atom": 0, "magnetic_order": "none"}, "notes_on_the_results": {"notes": ["Charges from +1 to −1 were calculated, in a supercell of 128 atoms whose images lie 11.6 Å apart. There, at one mean-value k-point, away from Γ, VASP relaxed eight defect structures with PBEsol, and then, with r²SCAN, the best at each charge that the defect held. A relaxation stops, often at its first step in the second functional, once it is predicted to gain under 4 meV more in the first or 8 meV in the second, and that gain is counted. One that runs out of steps may have up to 50 meV left. The size correction (after Kumagai and Oba) uses a static permittivity of 29 to 33 by axis. Of three sites it is on the one that is lowest at a charge of −1, by 0.07 and 0.12 eV in PBEsol. Its other charges were started only there, and on another site its levels may differ. Of the ten sites that Si has, only three were calculated.", "VASP then ran HSE06 on two of the defect's structures and on the perfect cell, with the atoms held. Those are the states that were stable in r²SCAN or might become so, and the hybrid hasn't tested any other charge. The valence-band top is the perfect cell's highest level, moved by r²SCAN's step from its k-point to the true top, and the gap of 1.5 eV is HSE06's by our DFT code. These values leave out spin–orbit coupling, which narrows the ground state's gap by 0.06 eV.", "As the Fermi level rises through the gap, the defect's charge goes from 0 to −1. (0/−1) is shallow: no deeper state of its hole was found, and a hydrogen-like model with a calculated band mass of 0.96 free-electron masses binds it by roughly 0.013 eV. No positive state was found to be stable in the gap.", "Counting from the valence-band top, the study from r²SCAN's energies, in the same gap, has (0/−1) shallow, about 0.013 eV from the valence-band top by a hydrogen-like model.", "At a charge of −1, it has 4 Ir at 2.44 to 2.63 Å and 5 Si at 2.53 to 2.97 Å, where Si had 4 Ir at 2.40 to 2.55 Å and 5 Si at 2.53 to 3.04 Å.", "In HSE06 some of the charge is in a band at a charge of 0, so that state is left out.", "These further numbers aren't settled. A state at a charge of 0 isn't counted, since some of the charge is in a band. If it is counted, then by HSE06's own states, at 0 and −1, (0/−1) lies 0.06 eV above the valence-band top. The energy of so spread a hole depends on the cell. At its one k-point, the perfect crystal's highest filled level lies 0.09 eV below the valence-band top, and the hole gains up to 0.07 eV by exchange with itself."]}, "run_times": {"this_property": ["Our DFT code, r²SCAN single point (64 atoms, 12 k-points): 14 s on 16 vCPUs (AMD EPYC).", "Our DFT code, HSE06 single point with band energies (64 atoms, 6 k-points, bands at 3 k-points): 5.0 min on 32 vCPUs (AMD EPYC).", "Our DFT code, r²SCAN single point with band energies (64 atoms, 24 k-points, bands at 4 k-points): 25 s on 16 vCPUs (AMD EPYC).", "Our DFT code, r²SCAN DFPT Γ-point phonons, permittivity and Born charges with their ground state (64 atoms, 36 k-points, further k-points of its own for the field's response): 37 min on 16 vCPUs (AMD EPYC).", "pydefect, finite-size charge corrections, 8 runs: 2 to 3 s each on 4 vCPUs, summing to 18 s.", "Its runs, timed or not, include those on the perfect crystal, and the semilocal search for the defect's structures."]}}